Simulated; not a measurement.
{"formula": "MgSeO3", "space_group": "Pnma", "property": "point defect", "of": {"defect": "interstitial O"}, "method": {"name": "r²SCAN supercell at one k-point, searched from several starting structures in PBEsol, corrected for its size, and set against HSE06's band edges", "program": "VASP 6.6.1, with our DFT code for the band edges and the permittivity, and pydefect 0.10.1 for the correction", "known_error": "This sort of defect wasn't checked systematically, but donors' levels deeper than 0.1 eV were 0.4 eV from measured ones on average, and anion vacancies' 0.6 eV, and localised holes were up to 0.8 eV too deep; formation energies were 0.5 eV off for Schottky and Frenkel pairs, nearly all in halides, and a like calculation of neutral oxygen vacancies was 0.8 eV off."}, "notes": ["Charges from +2 to −2 were calculated, in a supercell of 80 atoms whose images lie 10.0 Å apart. There, at one mean-value k-point, away from Γ, VASP relaxed 16 defect structures with PBEsol, and then, with r²SCAN, the best at each charge that the defect held. A relaxation stops, often at its first step in the second functional, once it is predicted to gain under 4 meV more in the first or 8 meV in the second, and that gain is counted. One that runs out of steps may have up to 50 meV left. The size correction (after Kumagai and Oba) uses a static permittivity of 7.2 to 10.6 by axis.", "Only its likeliest places were calculated, so a lower one may have been missed. Only the nearest neighbours are listed, so longer bonds may be left out. HSE06 often makes so wide a gap too narrow, by a few tenths of an eV or, in the widest, by over 2 eV, so levels may lie further from one edge or both than is given, and one just inside the true gap may be missed. The edges' error also passes into the formation energies of charged states, and of those with a shallow or localised carrier.", "The remaining notes are on the crystal's structure and ground state.", "A real form can lie above another if it is made at high pressure or temperature. DFT can also misrank two forms, as r²SCAN puts rutile above anatase, and hcp Co above bcc.", "The gap in r²SCAN is typically 20 to 30% too narrow, by our tests."], "caution": "Some of these results are doubtful; see the notes after them.", "structure": {"cell": {"a": 5.933, "b": 7.663, "c": 5.004}, "sites": [["Mg", "4a", 0, 0, 0], ["Se", "4c", 0.0224, 0.25, 0.4819], ["O", "4c", 0.0691, 0.25, 0.8208], ["O", "8d", 0.1825, 0.0787, 0.3619]], "relaxed_in": "r²SCAN", "starting_structure": "a calculated one from the Materials Project"}, "values": {"host_band_gap_eV": 5.61, "stable_charges": null, "transition_levels": [{"charges": "+2/+1", "above_valence_band_eV": null, "below_conduction_band_eV": null}, {"charges": "+1/0", "above_valence_band_eV": null, "below_conduction_band_eV": null}, {"charges": "0/-1", "above_valence_band_eV": null, "below_conduction_band_eV": null}, {"charges": "-1/-2", "above_valence_band_eV": 3.6, "below_conduction_band_eV": 2.02, "kind": "hole localised at the defect"}], "formation_energy_with_fermi_level_at_valence_band_top_eV": {"+2": 3.13, "+1": null, "0": 3.3, "-1": 5.53, "-2": 9.12}, "formation_energy_with_fermi_level_in_mid_gap_eV": 2.72, "growth_for_these_energies": {"favours_the_defect": "most", "chemical_potentials_from_elements_at_0_K_eV": {"O": -1.1}, "in_equilibrium_with": ["O₂ gas at 1000 K and 1 bar"]}, "opposite_growth": {"chemical_potentials_from_elements_at_0_K_eV": {"O": -1.41}, "in_equilibrium_with": ["elemental Se", "solid MgO from the Materials Project"], "adds_to_formation_energy_eV": 0.31}, "unpaired_electrons": {"+2": 0, "0": 0, "-1": 1, "-2": 0}}, "ground_state": {"method": "r²SCAN", "program": "our DFT code", "energy_above_hull_meV_per_atom": 37, "magnetic_order": "none"}, "notes_on_the_results": {"notes": ["Aligned by the mean electrostatic potential, HSE06's valence-band top lies 0.59 eV below r²SCAN's, and its conduction-band bottom 0.39 eV above r²SCAN's, whose gap is 4.63 eV with the supercell's settings. Unless it is said below, a deep level stays put while those edges move, so its depth changes by that edge's shift.", "The level (+1/0) isn't settled: at a charge of +1, its electron might trap itself in so polar a crystal, and no distortion that would trap it was calculated. Whatever that state's energy, the charges +2 and 0 cross 0.08 eV above the valence-band top and 5.53 eV below the conduction-band bottom. The charge of 0 may not be stable at all, since the state at a charge of +1 may lie lower. The level (0/−1) isn't settled, since if the localised hole comes out too deep, it comes out too near the valence band. The crossing (0/−2) doesn't depend on that, and lies 2.91 eV above the valence-band top. At the level (−1/−2) the hole is localised on and around one O (one with 2 Mg and 1 Se neighbours). Its energy is taken from the orbital that it empties, in the distorted cell with that orbital filled, since r²SCAN would spread it out, and moves with the valence-band top from r²SCAN to HSE06. In our tests holes that spread this far over their neighbours came out 0.2 to 0.3 eV too deep in a cell of the usual size.", "At a charge of −2, it has 1 Se at 1.64 Å and 2 Mg at 2.20 Å, and one O atom has moved 0.9 Å away from it. At a charge of 0, it has 1 O at 1.47 Å. At a charge of +2, it has 1 O at 1.34 Å. At a charge of −1 the defect has the localised hole. 28% of its orbital is on one O, with 26% on one Se and 35% in all on two more O nearby. The first O's 2 bonds to Mg, of 1.91 Å, lengthen by 0.12 Å, and its bond to Se, of 2.19 Å, lengthens by 0.91 Å. The O moves 0.75 Å relative to those neighbours. A bond forms between one O and one Se, which close from 2.58 to 1.86 Å.", "From its element at 0 K, whatever else that would form, it costs 1.10 eV less.", "The following capture's numbers are only for information, and aren't settled, since the carrier is loosely trapped, and in GaN such a one's emission came out 0.8 eV too low. At a charge of −1 the defect can capture an electron from the conduction-band bottom, which frees 2.02 eV. The atoms then move, by 4.1 amu^½ Å in mass-weighted distance, and give 1.30 eV to phonons, so the emission peaks at 0.72 eV. Of that relaxation, 0.40 eV is the correction for the cell's size, mostly for the ions' polarisation beyond it. The motion and its forces are only those within the cell. By the forces that set off that motion, the phonons' mean energy is 73 meV, and so the Huang–Rhys factor is 18. That makes the band 0.73 eV wide at half its height in the cold, and 0.77 eV at 300 K. The two states' parabolas cross 0.10 eV up, which is the classical barrier to capture without light. Any error in HSE06's gap passes into these energies.", "These further numbers aren't settled. A state at a charge of +1 isn't counted, since this method can't put a further, loosely held hole on the same footing as the trapped first one. If it is counted, then by r²SCAN's own states, at +2, +1, 0, −1 and −2, without the trapped one, (+2/+1) lies 0.22 eV inside the valence band, and (+1/0) lies 0.39 eV above the valence-band top.", "There is only a bound on the energy at a charge of +1, so the levels on either side aren't settled. By this method a hole also traps itself in the perfect crystal, by 0.47 eV, so no more than the rest of its depth binds it to the defect.", "These numbers aren't settled, and are only for information. The charges that came out stable are +2, 0, −1 and −2. With the Fermi level at the valence-band top, the formation energy came out at 8.49 eV or less at a charge of +1. A bound isn't a run's energy, but that of the next charge with a weakly bound carrier added. Counted from the valence-band top, the runs put the level (+2/0) at 0.08 eV and the level (0/−1) at 2.23 eV.", "O₂ is taken as no richer than at 1000 K and 1 bar, and all else is at 0 K. With the Fermi level less than 1.05 eV below the conduction-band bottom its energy is below zero, so it would form until it had pushed the Fermi level back.", "The remaining notes are on the crystal's structure and ground state.", "The crystal lies 37 meV per atom above another structure of this formula, one built by analogy with a form of NiSeO₃, in space group C2/c."]}, "run_times": {"this_property": ["Our DFT code, r²SCAN single point (20 atoms, 54 k-points): 10 s on 4 vCPUs (AMD EPYC).", "Our DFT code, HSE06 single point with band energies (20 atoms, 24 k-points, bands at 2 k-points): 53 s on 16 vCPUs (AMD EPYC).", "Our DFT code, r²SCAN single point with band energies (20 atoms, 96 k-points, bands at 4 k-points): 14 s on 4 vCPUs (AMD EPYC).", "Our DFT code, r²SCAN DFPT Γ-point phonons, permittivity and Born charges with their ground state (20 atoms, 54 k-points, further k-points of its own for the field's response): 34 s on 16 vCPUs (AMD EPYC).", "pydefect, finite-size charge corrections, 20 runs: 2 to 4 s each on 4 vCPUs (AMD EPYC), summing to 47 s.", "Its runs, timed or not, include those on the perfect crystal, and any on an element, but not those behind its hull of competing phases."]}}